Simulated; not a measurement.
{"formula": "ErPS4", "space_group": "I4_1/acd", "property": "orbital make-up of the electronic states", "method": {"name": "r²SCAN, with Löwdin's projections of the states", "program": "our DFT code", "known_error": "In our tests on 61 crystals, our DFT code and VASP agreed within 0.05 eV on a centre and 1 point on a share nine times in ten, but another choice of orbitals often changes a share by 10 to 60% of itself, and typically moves a centre by 0.1 eV, or by 0.3 for an early metal's d and 0.7 for a metal's p."}, "notes": ["Our DFT code projects the states on free atoms' orbitals, made orthogonal by Löwdin's method, and our own script averages over energy, so counts and shares are approximate.", "A shell's centre is the mean energy of the middle 80% of its filled states, over all its element's atoms, and its marks are the means around their 10% and 90% points. Its count includes its share of the bonds, so a formally empty shell has one too.", "Energies are from the valence-band top, and states are counted down to −17 eV. A shell may have gaps between its marks, so its centre is a mean and needn't be a level. Weight in a distant band can pull a mark far out, and the centre too.", "The shares of the highest filled and the lowest empty state are means over any states that are degenerate with them. Those within 0.3 eV can differ, since a flatter band nearby can outweigh that state.", "The rest of the states lies in shells that aren't named, such as most elements' outer s, or in no orbital, as between the atoms. Most metals' empty p shells aren't projected on, so their neighbours' counts and shares take in part of that weight.", "The d shell of Er is wide enough to take in part of the neighbours' states, so its weight in the filled states can be too high.", "The remaining notes are on the crystal's structure and ground state.", "A real form can lie above another if it is made at high pressure or temperature. DFT can also misrank two forms, as r²SCAN puts rutile above anatase, and hcp Co above bcc.", "Er is calculated as trivalent, with its 4f electrons held in the core, so their moment and levels are left out. Its PAW file is pslibrary's, regenerated with an added f projector that was set by agreement with VASP.", "The gap in r²SCAN is usually too narrow, but the 4f levels that are left out, above all Pr's and Tb's, can really lie inside a wide gap, and make the real one narrower still."], "values": {"filled_shells": {"Er 5d": {"electrons_per_atom": 1.7, "centre_eV": null, "lower_mark_eV": null, "upper_mark_eV": -0.8}, "P 3p": {"electrons_per_atom": 2.8, "centre_eV": null, "lower_mark_eV": null, "upper_mark_eV": -3.9}, "S 3p": {"electrons_per_atom": 4.6, "centre_eV": -2.37, "lower_mark_eV": -5.7, "upper_mark_eV": -0.5}}, "shares_within_0.3_eV_of_the_valence_band_top_percent": {"S 3p": 94, "Er 5d": 3, "P 3p": 1, "the rest": 2}, "shares_within_0.3_eV_of_the_conduction_band_bottom_percent": {"Er 5d": 46, "S 3p": 23, "P 3p": 3, "the rest": 29}, "shares_of_the_highest_filled_state_percent": {"S 3p": 96, "Er 5d": 2, "the rest": 1}, "shares_of_the_lowest_empty_state_percent": {"Er 5d": 47, "S 3p": 21, "P 3p": 3, "the rest": 29}}, "structure": {"origin_choice": 2, "cell": {"a": 10.669, "c": 18.958}, "sites": [["Er", "8a", 0, 0.25, 0.375], ["Er", "8b", 0, 0.25, 0.125], ["P", "16e", 0.0374, 0, 0.25], ["S", "32g", 0.066, 0.995, 0.66], ["S", "32g", 0.0867, 0.1137, 0.0038]], "relaxed_in": "r²SCAN", "starting_structure": "a measured one from the Crystallography Open Database"}, "ground_state": {"method": "r²SCAN", "program": "our DFT code", "energy_above_hull_meV_per_atom": 11, "magnetic_order_without_4f_moments": "none"}, "notes_on_the_results": {"notes": ["Part of Er 5d lies far down, among the s bands, which pull its lower mark down to −12.1 eV, and can pull its centre too, which comes out at −3.44 eV, so neither is given as a value.", "Part of P 3p lies far down, among the s bands, which pull its lower mark down to −12.9 eV, and can pull its centre too, which comes out at −7.67 eV, so neither is given as a value.", "The remaining notes are on the crystal's structure and ground state.", "The crystal lies 11 meV per atom above another structure of this formula, one built by analogy with a form of LuPS₄, in space group P2_1/c."]}, "run_times": {"this_property": ["Our DFT code, r²SCAN single point with density of states (48 atoms, 3×3×3 k-mesh, 6×6×6 k-mesh for the density of states): 80 s on 16 vCPUs (AMD EPYC)."]}}